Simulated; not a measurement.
{"formula": "C24H23NO5S", "space_group": "P1", "property": "Bader charges", "method": {"name": "r²SCAN+rVV10, with Bader's analysis of the density", "program": "our DFT code", "known_error": "In our tests on over 100 crystals, our DFT code's and VASP's mean charges of an element differed by 0.01 e in the median, and by about 0.3 e at most, in perchlorates, where our DFT code's match a calculation with all the electrons."}, "notes": ["Sites are numbered by element in the order of the structure's list, and are given only where an element's atoms differ by 0.05 e or more.", "A Bader charge is not an oxidation state: in a salt it's usually smaller, and in an alloy it also counts how the atoms share the space.", "Our own script averages the atoms' charges, and gives any maximum of the density on a bond between two like atoms of a non-metal or metalloid to those atoms.", "The remaining notes are on the crystal's structure and ground state.", "In a crystal of molecules, the gap in r²SCAN+rVV10 was typically 35 to 45% narrower than by G₀W₀ in our tests."], "structure": {"cell": {"a": 7.767, "b": 8.175, "c": 8.529, "alpha": 77.18, "beta": 74.53, "gamma": 87.46}, "sites": [["C", "1a", 0, 0, 0], ["C", "1a", 0.0007, 0.8272, 0.0626], ["C", "1a", 0.0521, 0.7664, 0.2093], ["C", "1a", 0.054, 0.109, 0.0819], ["C", "1a", 0.0724, 0.5239, 0.6609], ["C", "1a", 0.0802, 0.1378, 0.4986], ["C", "1a", 0.1098, 0.8771, 0.2873], ["C", "1a", 0.1128, 0.0503, 0.2248], ["C", "1a", 0.1427, 0.2712, 0.5705], ["C", "1a", 0.1712, 0.1721, 0.31], ["C", "1a", 0.3394, 0.504, 0.9691], ["C", "1a", 0.4111, 0.5502, 0.0882], ["C", "1a", 0.4322, 0.3763, 0.9049], ["C", "1a", 0.4714, 0.9399, 0.7815], ["C", "1a", 0.5579, 0.4581, 0.1142], ["C", "1a", 0.5914, 0.8839, 0.3497], ["C", "1a", 0.6003, 0.7598, 0.2601], ["C", "1a", 0.6065, 0.844, 0.5131], ["C", "1a", 0.6035, 0.9798, 0.6092], ["C", "1a", 0.6284, 0.5928, 0.3314], ["C", "1a", 0.6329, 0.6768, 0.5845], ["C", "1a", 0.6456, 0.5535, 0.4946], ["C", "1a", 0.6532, 0.4552, 0.2401], ["C", "1a", 0.793, 0.9937, 0.6245], ["H", "1a", 0.044, 0.6324, 0.2615], ["H", "1a", 0.0486, 0.2433, 0.035], ["H", "1a", 0.0548, 0.478, 0.7944], ["H", "1a", 0.1231, 0.018, 0.5614], ["H", "1a", 0.1387, 0.2991, 0.2534], ["H", "1a", 0.1511, 0.8274, 0.4004], ["H", "1a", 0.211, 0.5635, 0.6007], ["H", "1a", 0.2237, 0.5625, 0.9336], ["H", "1a", 0.3157, 0.17, 0.2943], ["H", "1a", 0.3546, 0.6451, 0.1562], ["H", "1a", 0.3367, 0.9238, 0.7707], ["H", "1a", 0.4063, 0.3199, 0.8099], ["H", "1a", 0.4681, 0.0412, 0.8468], ["H", "1a", 0.5081, 0.8253, 0.8576], ["H", "1a", 0.5683, 0.0981, 0.5369], ["H", "1a", 0.5789, 1.0141, 0.2901], ["H", "1a", 0.5954, 0.795, 0.1312], ["H", "1a", 0.6467, 0.6442, 0.7106], ["H", "1a", 0.6691, 0.4248, 0.5501], ["H", "1a", 0.8339, 0.2086, 0.4435], ["H", "1a", 0.9113, 0.7755, 0.8902], ["H", "1a", 0.9545, 0.0476, 0.889], ["H", "1a", 0.9806, 0.6253, 0.6392], ["O", "1a", 0.0235, 0.3921, 0.5925], ["O", "1a", 0.2881, 0.2695, 0.5979], ["O", "1a", 0.7488, 0.3347, 0.2741], ["O", "1a", 0.8549, 0.883, 0.7181], ["O", "1a", 0.9503, 0.7147, 0.9872], ["N", "1a", 0.8888, 0.128, 0.5263], ["S", "1a", 0.606, 0.3117, -0.0101]], "relaxed_in": "r²SCAN+rVV10", "starting_structure": "a measured one from the Crystallography Open Database"}, "values": {"mean_charges_e": {"C": 0.2, "H": 0.1, "O": -1.22, "N": -1.31, "S": 0.28}, "charges_of_unlike_sites_e": {"C1": -0.03, "C2": 0.53, "C3": -0.02, "C4": -0.02, "C5": 0.4, "C6": 0.4, "C7": -0.05, "C8": -0.01, "C9": 1.65, "C10": 0.02, "C11": 0.0, "C12": -0.02, "C13": -0.29, "C14": 0.0, "C15": -0.24, "C16": -0.02, "C17": -0.03, "C18": -0.03, "C19": 0.04, "C20": -0.03, "C21": -0.03, "C22": -0.02, "C23": 1.01, "C24": 1.52, "H1": 0.05, "H2": 0.04, "H3": 0.05, "H4": 0.08, "H5": 0.03, "H6": 0.03, "H7": 0.06, "H8": 0.1, "H9": 0.04, "H10": 0.1, "H11": 0.03, "H12": 0.15, "H13": 0.01, "H14": 0.02, "H15": 0.05, "H16": 0.06, "H17": 0.06, "H18": 0.07, "H19": 0.07, "H20": 0.51, "H21": 0.65, "H22": 0.05, "H23": 0.09, "O1": -1.15, "O2": -1.24, "O3": -1.21, "O4": -1.28, "O5": -1.22}, "mean_basin_volumes_Å3": {"C": 9.7, "H": 6.2, "O": 17.2, "N": 13.2, "S": 27.8}}, "ground_state": {"method": "r²SCAN+rVV10", "program": "our DFT code", "energy_above_hull_meV_per_atom": 184, "magnetic_order": "none"}, "notes_on_the_results": {"notes": ["The remaining notes are on the crystal's structure and ground state.", "Its volume ends 8% smaller than in the measured structure from which it began. The calculation leaves out thermal and zero-point expansion."]}, "run_times": {"this_property": ["Our DFT code, r²SCAN+rVV10 single point with Bader charges (54 atoms, 96 k-points): 57 s on 16 vCPUs (AMD EPYC)."]}}